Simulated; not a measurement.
{"formula": "ZrNb(PO4)3", "space_group": "R3c", "property": "lattice thermal conductivity", "of": {"temperature_K": 600}, "method": {"name": "the phonons' Boltzmann equation with three-phonon, four-phonon and isotope scattering, and wave-like tunnelling between branches, on forces from r²SCAN", "program": "The DFT code, phono3py 4.13 and FourPhonon 1.3, with our own scripts for the force constants", "known_error": "In our tests near 300 K, some in PBEsol, crystals that were too anharmonic for this method or had imaginary modes came out at 0.3 to 4 times the measured value."}, "notes": ["The crystal is taken as perfectly ordered, and any mixing of its elements on one kind of site, as in a solid solution, would usually lower the conductivity, and greatly if their masses differ widely.", "An element's sites are numbered in the order in which the structure lists them.", "Wavevectors q are in the reciprocal axes of the conventional cell.", "The remaining notes are on the crystal's structure and ground state.", "In a wide-gap oxide of Ti, V, Nb, Ta, Mo or W, the gap in r²SCAN is typically 0 to 15% below the measured edge of absorption, by our tests."], "caution": "Some of these results are doubtful; see the notes after them.", "values": {"conductivity_W_per_m_K": null}, "structure": {"cell": {"a": 8.811, "c": 22.519}, "sites": [["Zr", "6a", 0, 0, -0.0022], ["Nb", "6a", 0, 0, 0.2159], ["P", "18b", 0.0584, 0.3805, 0.2749], ["O", "18b", 0.0201, 0.1954, 0.5537], ["O", "18b", 0.0463, 0.2002, 0.2653], ["O", "18b", 0.1418, 0.458, 0.6182], ["O", "18b", 0.1755, 0.4663, 0.3299]], "relaxed_in": "r²SCAN", "starting_structure": "a calculated one from the Materials Project"}, "ground_state": {"method": "r²SCAN", "program": "dft", "energy_above_hull_meV_per_atom": 0, "magnetic_order": "none"}, "notes_on_the_results": {"notes": ["The conductivity isn't settled, since the calculation gives its phonons a mean width of 13.1% of their frequencies, which is too wide for the method, whose limit is 8%. That width may be the method's error, since the crystal has stiff bonds, with phonons up to 1283 cm⁻¹, and where such bonds swing, as in a molecular ion, this method can overstate four-phonon scattering. Without four-phonon scattering, whose calculated rates are unsure once they are so high, the mean width would be 5.2%. The fitted force constants give no imaginary phonon.", "The solution itself came to 1.19 W/(m K), as a mean over directions. That and the figures below may be far off, and count as no values. In our tests, crystals that were too anharmonic mostly came out at 0.4 to 0.9 times their measured conductivities, but CuI at 4 times. The force constants were fitted to the forces in 48 randomly displaced supercells, with Born charges found by perturbation theory with r²SCAN.", "By direction, the solution came to 1.22 W/(m K) in the plane of a and b, and 1.12 along c.", "The heat capacity is 2.39 MJ/(m³ K). In displacements as large as classical thermal motion's, the cubic forces are 18% of the harmonic ones. The strongest bonds set that figure, which says little of a loosely held atom. Over all the modes, most of which carry little heat, the phonons' widths are on average 13.1% of their frequencies, and would be 5.2% without four-phonon scattering. Four-phonon collisions make 48% of the scattering of those that carry the heat.", "Half of the heat is carried by phonons below 126 cm⁻¹, and nine tenths below 397, in a spectrum that reaches 1283 and whose widest gap runs from 651 to 908. Half is carried by free paths of over 0.56 nm, in modes that hold 4.9% of the heat capacity. Half is carried by phonons that are faster than 2.1 km/s, and half by those that live longer than 0.30 ps. These medians follow whichever modes still carry the heat, so more scattering can raise them.", "By frequency, in steps of 100 cm⁻¹ from zero, the shares of the heat are 40, 29, 13, 9, 3 and 3%, with 3% above 600. By branch, counted from the lowest at each wavevector, the first 6 carry 13, 10, 3, 1, 5 and 3%, and the other 96 together 64%.", "These are the 8 modes with the largest shares of the heat on this mesh of 225 wavevectors, each with its number of equivalent wavevectors, its frequency, speed and lifetime, and their joint share: branch 1 at q = (0, 1/5, 1/3), ×6, 30 cm⁻¹, 4.2 km/s, 1.3 ps, 3.5%; branch 2 at q = (1/5, 0, 0), ×6, 36 cm⁻¹, 4.0 km/s, 1.1 ps, 3.3%; branch 1 at q = (1/5, 0, 0), ×6, 35 cm⁻¹, 3.7 km/s, 1.2 ps, 3.1%; branch 5 at q = (1/5, 0, 0), ×6, 69 cm⁻¹, 7.0 km/s, 0.29 ps, 2.6%; branch 1 at q = (1/5, 0, 1/3), ×6, 35 cm⁻¹, 4.1 km/s, 0.80 ps, 2.0%; branch 2 at q = (0, 1/5, 1/3), ×6, 35 cm⁻¹, 3.3 km/s, 0.86 ps, 1.4%; branch 3 at q = (0, 0, 1/3), ×2, 24 cm⁻¹, 4.6 km/s, 1.6 ps, 1.1%; branch 5 at q = (1/5, 0, 1/3), ×6, 69 cm⁻¹, 3.9 km/s, 0.42 ps, 1.0%. The modes nearest Γ also stand for the longer waves that the mesh misses, so their shares, and those of the lowest frequencies, depend on the mesh. The four-phonon rates are sampled at random, so the lifetime and share of a mode that is scattered mostly that way can be far off.", "It would be 36% higher without four-phonon scattering, the same with one isotope of each element, and the same by relaxation times. Tunnelling between modes gives 79% of it, or 0.94 W/(m K), which is left out of the shares of the heat above. In grains of 100 nm, whose walls scatter every phonon, it is 1.18 W/(m K), or 99% as much. That includes 0.94 W/(m K) of tunnelling, which was calculated again with the walls' scattering added to the modes' widths. Of the heat in those grains, tunnelling aside, half is carried below 127 cm⁻¹ and nine tenths below 397, and the lowest three branches carry 25%. With tunnelling, the conductivity within such a grain is 1.22 W/(m K) along a, 1.22 along b and 1.12 along c. Tunnelling isn't calculated again for the mean values without four-phonon scattering and with one isotope of each element, but is held at 0.94 W/(m K).", "By the fitted force constants, the lowest optical mode at Γ is 48 cm⁻¹, with 90% of its kinetic energy on O (36% on O1 and 30% on O4); and the lowest mode of the waves that double the cell, at q = (1/2, 0, 1/2), is 34 cm⁻¹, with 70% of its kinetic energy on O (21% on O1 and 17% on O3) and 17% on P. Under 40 cm⁻¹ the fit can be off by tens of cm⁻¹, and can hide a weak instability. A mode can be low because its atoms are heavy, so these shares needn't show which atom is held most loosely.", "At 600 K its phonons are strongly damped. Heat then also shifts their frequencies, which is left out, and can change the value by a third or more. The widths and the four-phonon share may be too high, and the conductivity too low, since the crystal has stiff bonds, with phonons up to 1283 cm⁻¹, and where such bonds swing, as in a molecular ion, this method can overstate four-phonon scattering.", "A separate calculation of its harmonic spectrum, by frozen waves, found no imaginary mode at its own wavevectors."]}, "run_times": {"this_property": ["Drawing of randomly displaced supercells: 3 s on 4 vCPUs (AMD EPYC).", "r²SCAN single point, 52 runs: from 8 s (102 atoms, 2 k-points) to 62 s (170 atoms, 4 k-points) on 16 vCPUs (AMD EPYC), summing to 19 min.", "r²SCAN DFPT permittivity and Born charges with their ground state (34 atoms, 25 k-points, further k-points of its own for the field's response): 35 s on 16 vCPUs (AMD EPYC).", "phono3py and FourPhonon, phonon Boltzmann transport with three-phonon scattering and randomly sampled four-phonon processes, after a fit of force constants to given forces (34 atoms, 225 three-phonon q-points): 11 min on 16 vCPUs (AMD EPYC).", "Together these used 8.0 vCPU-hours."]}}